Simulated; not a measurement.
{"formula": "Sr3CaCu4O8", "space_group": "Pmmm", "property": "a calculation that gave no result", "of": {"calculation": "magnetocrystalline anisotropy", "settings": {"functional": "r2SCAN", "self-consistent": false}}, "method": {"name": "magnetocrystalline anisotropy, for the crystal as relaxed in r²SCAN+U (U = 3 eV on Cu)", "program": "dft"}, "notes": ["The remaining notes are on the crystal's structure and ground state.", "In our tests on ten oxides and oxychlorides of divalent Cu, the gap in r²SCAN with a U missed measured ones by 0.4 eV on average, and was from 1.0 too narrow to 0.4 too wide.", "r²SCAN+U can choose the wrong magnetic order, or give one to a crystal that really has none."], "structure": {"cell": {"a": 3.361, "b": 3.92, "c": 15.596}, "sites": [["Sr", "1a", 0, 0, 0], ["Sr", "2q", 0, 0, 0.2528], ["Ca", "1c", 0, 0, 0.5], ["Cu", "2t", 0.5, 0.5, 0.1259], ["Cu", "2t", 0.5, 0.5, 0.3778], ["O", "1f", 0.5, 0.5, 0], ["O", "1h", 0.5, 0.5, 0.5], ["O", "2s", 0.5, 0, 0.1264], ["O", "2s", 0.5, 0, 0.3818], ["O", "2t", 0.5, 0.5, 0.2521]], "relaxed_in": "r²SCAN+U (U = 3 eV on Cu)", "starting_structure": "a calculated one from the Materials Project"}, "ground_state": {"method": "r²SCAN+U", "program": "dft", "energy_above_hull_meV_per_atom": 25, "magnetic_order": "antiferromagnetic"}, "notes_on_the_results": {"notes": ["The anisotropy is not settled, since in r²SCAN the spins don't keep the calculated order."]}, "run_times": {"this_calculation": ["r²SCAN single point with force-theorem magnetic anisotropy, stopped by an error (32 atoms, 49 k-points, spin-polarised): 2.9 min on 16 vCPUs (AMD EPYC).", "r²SCAN single point, 4 runs (32 atoms, spin-polarised): from 58 s (49 k-points) to 17 min (135 k-points) on 16 vCPUs (AMD EPYC), summing to 30 min.", "Together these used 8.8 vCPU-hours."]}}